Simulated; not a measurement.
{"formula": "Bi6TcO12", "space_group": "P-1", "property": "band gap", "method": {"name": "HSE06, without phonons or spin–orbit coupling", "program": "dft", "known_error": "In our one test on a magnet of a 4d or 5d metal HSE06's gap was about 2 eV wider than the measured one, and in 44 magnetic insulators of 3d metals it missed by 0.7 eV on average."}, "notes": ["Whether the gap is direct is judged in the zone of the magnetic cell, which is twice as large as the crystal's primitive cell and folds its bands.", "Spin–orbit coupling, which is left out, may narrow or close this gap.", "In our tests on 266 insulators with bismuth, it took 0.45 eV off the gap in the median, and up to 1.7.", "An atomic sphere holds only a third to three quarters of a 4d or 5d ion's spin.", "The remaining notes are on the crystal's structure and ground state.", "r²SCAN can choose the wrong magnetic order, or give one to a crystal that really has none."], "caution": "Some of these results are doubtful; see the notes after them.", "values": {"band_gap_eV": 1.6, "gap_type": "indirect, but nearly direct", "least_direct_gap_eV": 1.63, "band_gap_with_spin_orbit_eV": null, "sizes_of_the_largest_moments_within_atomic_spheres_μB": {"Tc": 0.52}}, "structure": {"cell": {"a": 6.68, "b": 6.777, "c": 6.781, "alpha": 97.48, "beta": 101.95, "gamma": 101.29}, "sites": [["Bi", "2i", 0.1564, 0.5881, 0.3007], ["Bi", "2i", 0.2843, 0.139, 0.5817], ["Bi", "2i", 0.4199, 0.7048, 0.8552], ["Tc", "1a", 0, 0, 0], ["O", "2i", 0.0055, 0.7322, 0.9297], ["O", "2i", 0.0719, 0.9692, 0.2925], ["O", "2i", 0.1633, 0.4017, 0.5335], ["O", "2i", 0.299, 0.074, 0.991], ["O", "2i", 0.4278, 0.5456, 0.1791], ["O", "2i", 0.4356, 0.791, 0.5538]], "relaxed_in": "r²SCAN", "starting_structure": "a calculated one from the Alexandria database"}, "ground_state": {"method": "r²SCAN", "program": "dft", "energy_above_hull_meV_per_atom": 37, "band_gap_eV": 0.55, "band_gap_with_spin_orbit_eV": 0.51, "magnetic_order": "antiferromagnetic"}, "notes_on_the_results": {"notes": ["HSE06 can hold up moments and open a false gap in a compound of a 4d or 5d metal that is really a metal, as many ruthenates and molybdates are.", "HSE06 with spin–orbit coupling isn't set up here for magnets. The change that the coupling makes in r²SCAN would leave a gap of 1.56 eV, but what it does to this partly filled shell there needn't hold in HSE06.", "The remaining notes are on the crystal's structure and ground state.", "The crystal's relaxation began in space group R-3 with 19 atoms in the primitive cell, and didn't keep that symmetry.", "Against the structure on which the magnetic orders were first compared, the lowest one's relaxation strains the crystal by up to 3.7% and shifts atoms by up to 0.20 Å.", "The ground state's band edges weren't searched for again with spin–orbit coupling, so its gap with that may be too wide."]}, "run_times": {"this_property": ["HSE06 single point with band energies (38 atoms, 18 k-points, bands at 12 k-points, spin-polarised): 2.0 min on 32 vCPUs (Intel Xeon)."]}}